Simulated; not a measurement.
{"series": "Guests making the same hops into vacancies of amorphous Ru₃₇Ta₃₇N₂₆, in which only the guest changes", "guest": "Hf", "host": "amorphous Ru₃₇Ta₃₇N₂₆", "what": "One Hf atom on a site of Ru or Ta, hopping into a vacancy of that site's element beside it. A real glass needn't diffuse by vacancies, which can close up, above all when it's warm.", "method": "Plane-wave PAW DFT in our DFT code, in neutral cells at the host's own lattice, with a Gaussian smearing of 0.1 eV and no vibrational terms. r²SCAN relaxed the atoms to about 0.025 eV/Å, and ran climbing-image elastic bands to 0.06, at the one k-point (¼, ¼, ¼) and without the program's default test that a top has only one unstable direction. Its energies are single points with a search for lower electronic states, on a shifted 2×2×2 mesh, with a smooth cutoff centred on 510 eV, and are extrapolated to no smearing. PBEsol and RPBE have the same structures, scaled to the host's volume in that functional, with no relaxation or search of their own, so a very low barrier can come out negative. They start from r²SCAN's state, or for a foreign guest from V to Ni afresh, with a moment on it.", "search": "The learned potential PET-MAD-S 1.6 tried 24 random vacancies, each with up to three of its nearest like atoms. 21 stayed open at both ends of a hop with a barrier, and each took its easiest such hop. r²SCAN ran 12 of them for the host's own atom, and these are among those that it confirmed. So they aren't a fair sample of all its sites, and probably favour that atom over a guest. A guest starts from that atom's band. The potential also relaxed three bowed paths for it, and r²SCAN ran the lowest that went another way, if that was about as low. Other neighbours' hops, and the vacancy's way back round the guest, weren't tried.", "definitions": "The substitution energy is that of exchanging a host atom for the guest, with both elements as reservoirs. It and the binding count from any lower state to which the host relaxed once its atom was put back (host_settled_by_eV). A vacancy's formation energy is against its own element too. The binding is positive where the guest makes the vacancy cheaper to form. The barrier is the path's top over its start. The activation over the host's own atom is the guest's barrier, less that atom's on the same hop and less the binding. An element's reference is its crystal, relaxed in each functional: hexagonal close-packed Hf; hexagonal close-packed Ru; body-centred cubic Ta. A rate is (kT/h) exp(−barrier/kT), with that prefactor assumed, for a guest that is already at the start. It ignores the hop back, and so is no rate of diffusion. Neighbours lie within 0.45 Å of the sum of the two covalent radii. Charges and volumes are Bader's, and are null where the program warned of unstable basins at or beside the guest, and for Be, whose charges proved erratic. Moments are Hirshfeld's, and in a host that is otherwise no magnet a small one on the cell alone may be an artefact. atoms_near lists those within 3.6 Å of the guest, by their x, y and z from it in Å. band is at the one k-point, and gives each image's distance of the guest from its start in Å, and its energy in eV. Of the other bands, an unfinished one was usually stopped as too high, so its top is no saddle, and one to no well ends under 0.05 eV below its top. band's_warnings are the program's own codes. estimated_change_at_a_relaxed_volume_eV comes from the pressures and the bulk modulus, and isn't included in any value.", "lab_check": "This sort of host hasn't been checked. In metallic glasses, changes between guests in the main method's mean activation over the host's own atom missed those in measured activation energies of diffusion by 105% of their size.", "known_errors": "Sites differ, and one guest's barriers in one host scatter by a median 60% of their mean. A missed path leaves a barrier too high. Twice as many bowed paths from another seed moved 48 barriers by a mean of 0.000 eV (0.0% of their mean size). Going from the one k-point to the mesh moved 1309 barriers of voids and vacancies by a mean of 0.05 eV (5% of their mean size), and a 3×3×3 mesh then moved 16 voids' barriers by a mean of 0.02 eV (1% of their mean size). VASP's r²SCAN, on the same structures, differed from 23 barriers by a mean of 0.005 eV (0.5% of their mean size). The test of a top's order left 13 voids' barriers unchanged, 12 of them in metallic glasses. Three more, in trial cells of nitrides, gave no comparison, as the repeat found a lower start. No larger cell was tried.", "the_host": {"cells": "3 periodic cells with no surface, chosen from four or five for a low energy and no strong Bragg peak, though so small a cell can be partly ordered or demixed. Learned potentials quenched them from the melt (NEP89, under 1 GPa, at about 40 and 100 K/ps), with springs to keep hot anions from pairing. The learned PET-MAD-S 1.6 annealed each briefly and kept whichever of 540 or more local disturbances, swaps of unlike atoms among them, lowered it, and r²SCAN relaxed it to about zero stress. Such a glass can still settle further, and a deposited film can be more porous, less pure or crystalline.", "atoms_in_a_cell": {"N": 28, "Ru": 40, "Ta": 40}, "in_r²SCAN_without_spin": {"density_g_cm3": 13.24, "one_cell's_rough_bulk_modulus_GPa": 230, "states_at_the_Fermi_level_per_eV_and_atom": 0.48, "mean_Bader_charges_e": {"N": -1.59, "Ru": -0.57, "Ta": 1.68}}}, "over_the_hops": {"on_Ru_sites": {"substitution_energy_eV": {"count": 2, "mean": {"r²SCAN": -0.45, "PBEsol": -0.44, "RPBE": -0.39}, "r²SCAN's_range": [-0.87, -0.04], "r²SCAN's_standard_error": 0.41, "methods'_agreement_beyond_0.05_eV": {"on_each_member's_sign": {"agree": 1, "disagree": 0, "too_close_to_tell": 1}, "on_each_pair's_order": {"agree": 1, "disagree": 0}}}, "binding_to_the_vacancy_eV": {"count": 1, "mean": {"r²SCAN": -0.22, "PBEsol": -0.39, "RPBE": -0.2}, "methods'_agreement_beyond_0.05_eV": {"on_each_member's_sign": {"agree": 1, "disagree": 0}}}, "barrier_eV": {"count": 1, "mean": {"r²SCAN": 0.43, "PBEsol": 0.33, "RPBE": 0.48}, "methods'_agreement_beyond_0.05_eV": {"on_each_member's_sign": {"agree": 1, "disagree": 0}}}, "activation_over_the_host's_own_atom_eV": {"count": 1, "mean": {"r²SCAN": -1.43, "PBEsol": -1.32, "RPBE": -1.3}, "methods'_agreement_beyond_0.05_eV": {"on_each_member's_sign": {"agree": 1, "disagree": 0}}}}, "on_Ta_sites": {"substitution_energy_eV": {"count": 2, "mean": {"r²SCAN": -0.75, "PBEsol": -0.68, "RPBE": -0.65}, "r²SCAN's_range": [-0.8, -0.69], "r²SCAN's_standard_error": 0.05, "methods'_agreement_beyond_0.05_eV": {"on_each_member's_sign": {"agree": 2, "disagree": 0}, "on_each_pair's_order": {"agree": 1, "disagree": 0}}}, "binding_to_the_vacancy_eV": {"count": 2, "mean": {"r²SCAN": -0.09, "PBEsol": -0.07, "RPBE": -0.08}, "r²SCAN's_range": [-0.16, -0.02], "r²SCAN's_standard_error": 0.07, "methods'_agreement_beyond_0.05_eV": {"on_each_member's_sign": {"agree": 1, "disagree": 0, "too_close_to_tell": 1}, "on_each_pair's_order": {"agree": 1, "disagree": 0}}}, "barrier_eV": {"count": 2, "mean": {"r²SCAN": 1.17, "PBEsol": 1.28, "RPBE": 1.08}, "r²SCAN's_range": [1.11, 1.23], "r²SCAN's_standard_error": 0.06, "methods'_agreement_beyond_0.05_eV": {"on_each_member's_sign": {"agree": 2, "disagree": 0}, "on_each_pair's_order": {"agree": 1, "disagree": 0}}}, "activation_over_the_host's_own_atom_eV": {"count": 2, "mean": {"r²SCAN": -0.24, "PBEsol": -0.21, "RPBE": -0.34}, "r²SCAN's_range": [-0.29, -0.2], "r²SCAN's_standard_error": 0.05, "methods'_agreement_beyond_0.05_eV": {"on_each_member's_sign": {"agree": 2, "disagree": 0}, "on_each_pair's_order": {"agree": 0, "disagree": 1}}}}}, "hops": [{"hop": 1, "cell": 1, "between_sites_of": "Ru", "no_barrier": "From both sites the guest relaxed to within 1 Å of one place, so it makes no hop between them.", "no_binding": "The guest's places with and without the vacancy are 1.4 Å apart, so the difference between two sites might count as binding.", "doubts": ["At the start, the guest lies over 1 Å from its place in the hop of the host's own atom."], "substitution_energy_eV": {"r²SCAN": -0.04, "PBEsol": -0.03, "RPBE": -0.01}, "barrier_of_the_host's_own_atom_eV": {"r²SCAN": 0.83, "PBEsol": 0.74, "RPBE": 0.73}, "vacancy's_formation_energy_with_no_guest_eV": {"PBEsol": 1.61, "RPBE": 1.44}, "in_r²SCAN": {"with_no_vacancy": {"distance_from_the_site_Å": 0.2, "neighbours": {"Ru": {"count": 8, "shortest_Å": 2.56, "mean_Å": 2.87}, "Ta": {"count": 5, "shortest_Å": 2.78, "mean_Å": 2.96}}, "charge_e": 1.38, "volume_Å³": 12.9, "moment_μB": 0.0}, "at_the_start": {"neighbours": {"Ru": {"count": 8, "shortest_Å": 2.53, "mean_Å": 3.13}, "Ta": {"count": 7, "shortest_Å": 2.82, "mean_Å": 3.24}}, "charge_e": 1.46, "volume_Å³": 14.4, "moment_μB": 0.0}}}, {"hop": 2, "cell": 1, "between_sites_of": "Ta", "barrier_eV": {"r²SCAN": 1.11, "PBEsol": 1.2, "RPBE": 1.02}, "end_over_start_eV": {"r²SCAN": 0.19, "PBEsol": 0.1, "RPBE": 0.26}, "substitution_energy_eV": {"r²SCAN": -0.8, "PBEsol": -0.75, "RPBE": -0.7}, "binding_to_the_vacancy_eV": {"r²SCAN": -0.16, "PBEsol": -0.12, "RPBE": -0.14}, "activation_over_the_host's_own_atom_eV": {"r²SCAN": -0.2, "PBEsol": -0.12, "RPBE": -0.41}, "barrier_of_the_host's_own_atom_eV": {"r²SCAN": 1.47, "PBEsol": 1.43, "RPBE": 1.57}, "vacancy's_formation_energy_with_no_guest_eV": {"r²SCAN": 2.0, "PBEsol": 2.26, "RPBE": 1.8}, "log10_of_the_hop's_rate_per_s": {"100 °C": {"r²SCAN": -2.2, "PBEsol": -3.3, "RPBE": -0.9, "spread": 2.4}, "400 °C": {"r²SCAN": 4.8, "PBEsol": 4.2, "RPBE": 5.5, "spread": 1.3}}, "in_r²SCAN": {"with_no_vacancy": {"distance_from_the_site_Å": 0.1, "neighbours": {"N": {"count": 4, "shortest_Å": 2.13, "mean_Å": 2.32}, "Ru": {"count": 5, "shortest_Å": 2.7, "mean_Å": 2.94}, "Ta": {"count": 7, "shortest_Å": 2.91, "mean_Å": 3.15}}, "charge_e": 1.88, "volume_Å³": 11.7, "moment_μB": 0.0}, "at_the_start": {"neighbours": {"N": {"count": 3, "shortest_Å": 2.09, "mean_Å": 2.27}, "Ru": {"count": 5, "shortest_Å": 2.69, "mean_Å": 2.87}, "Ta": {"count": 7, "shortest_Å": 2.92, "mean_Å": 3.24}}, "charge_e": 1.84, "volume_Å³": 11.9, "moment_μB": 0.0}, "at_the_top": {"neighbours": {"N": {"count": 2, "shortest_Å": 2.04, "mean_Å": 2.1}, "Ru": {"count": 5, "shortest_Å": 2.5, "mean_Å": 3.03}, "Ta": {"count": 6, "shortest_Å": 3.04, "mean_Å": 3.39}}, "charge_e": 1.93, "volume_Å³": 13.4, "moment_μB": 0.0, "atoms_near": "N -1.63 0.94 0.81; N -0.46 -1.79 1.10; Ru 1.10 2.07 -0.87; Ru 2.51 -0.87 -0.65; Ru 0.83 2.09 1.88; N -2.43 -0.96 -1.41; Ta 1.09 -2.82 0.25; Ta -1.42 2.86 -0.12; Ta -2.23 -2.31 0.19; Ru 1.90 0.40 -2.75; Ta 3.17 0.79 1.45; Ta -1.72 1.51 2.74"}, "moving_most_across_the_top": "the guest", "at_the_end": {"neighbours": {"N": {"count": 3, "shortest_Å": 2.22, "mean_Å": 2.27}, "Ru": {"count": 6, "shortest_Å": 2.52, "mean_Å": 2.97}, "Ta": {"count": 6, "shortest_Å": 3.02, "mean_Å": 3.28}}, "charge_e": 1.92, "volume_Å³": 12.4, "moment_μB": 0.0}, "jump_Å": 2.69, "neighbours_left_behind": 9, "other_atoms_that_moved_over_1_Å": [], "band": [[0.0, 0.0], [0.1, 0.3], [0.4, 0.44], [0.6, 0.22], [0.7, 0.01], [1.2, 0.5], [1.8, 1.02], [2.4, 0.25], [2.5, 0.11], [2.6, 0.16], [2.7, 0.17]], "band's_warnings": ["neb_end_point"], "moved_with_spin": false, "rise_in_the_cell's_pressure_from_start_to_top_GPa": 0.14, "estimated_change_at_a_relaxed_volume_eV": {"barrier": 0.01}}}, {"hop": 3, "cell": 2, "between_sites_of": "Ta", "barrier_eV": {"r²SCAN": 1.23, "PBEsol": 1.36, "RPBE": 1.14}, "end_over_start_eV": {"r²SCAN": 0.1, "PBEsol": 0.1, "RPBE": -0.01}, "substitution_energy_eV": {"r²SCAN": -0.69, "PBEsol": -0.61, "RPBE": -0.6}, "binding_to_the_vacancy_eV": {"r²SCAN": -0.02, "PBEsol": -0.02, "RPBE": -0.01}, "activation_over_the_host's_own_atom_eV": {"r²SCAN": -0.29, "PBEsol": -0.3, "RPBE": -0.28}, "barrier_of_the_host's_own_atom_eV": {"r²SCAN": 1.54, "PBEsol": 1.68, "RPBE": 1.43}, "vacancy's_formation_energy_with_no_guest_eV": {"r²SCAN": 2.91, "PBEsol": 3.19, "RPBE": 2.65}, "log10_of_the_hop's_rate_per_s": {"100 °C": {"r²SCAN": -3.7, "PBEsol": -5.5, "RPBE": -2.4, "spread": 3.1}, "400 °C": {"r²SCAN": 3.9, "PBEsol": 2.9, "RPBE": 4.6, "spread": 1.7}}, "in_r²SCAN": {"with_no_vacancy": {"distance_from_the_site_Å": 0.1, "neighbours": {"N": {"count": 3, "shortest_Å": 2.1, "mean_Å": 2.14}, "Ru": {"count": 4, "shortest_Å": 2.6, "mean_Å": 2.95}, "Ta": {"count": 8, "shortest_Å": 3.03, "mean_Å": 3.41}}, "charge_e": 1.96, "volume_Å³": 12.7, "moment_μB": 0.0}, "at_the_start": {"neighbours": {"N": {"count": 3, "shortest_Å": 2.03, "mean_Å": 2.12}, "Ru": {"count": 5, "shortest_Å": 2.59, "mean_Å": 3.07}, "Ta": {"count": 7, "shortest_Å": 3.05, "mean_Å": 3.46}}, "charge_e": 2.02, "volume_Å³": 12.7, "moment_μB": 0.0, "atoms_near": "N -0.48 -1.85 0.70; N 2.04 -0.39 0.47; N 0.51 1.87 1.03; Ru 0.20 0.08 -2.58; Ru -2.28 0.45 -1.46; Ru -1.25 2.72 0.04; Ta 2.65 0.51 -1.43; Ta -2.46 -2.02 0.41; Ta 2.41 1.35 1.65; Ta -2.98 0.96 0.96; Ru -1.77 -1.92 -2.23; N -2.63 -0.76 2.12; Ru 1.07 2.64 -2.18"}, "at_the_top": {"neighbours": {"N": {"count": 2, "shortest_Å": 1.99, "mean_Å": 2.06}, "Ru": {"count": 4, "shortest_Å": 2.53, "mean_Å": 2.95}, "Ta": {"count": 6, "shortest_Å": 3.04, "mean_Å": 3.4}}, "charge_e": 2.0, "volume_Å³": 13.6, "moment_μB": 0.0}, "moving_most_across_the_top": "the guest", "at_the_end": {"neighbours": {"N": {"count": 3, "shortest_Å": 2.08, "mean_Å": 2.25}, "Ru": {"count": 8, "shortest_Å": 2.71, "mean_Å": 3.12}, "Ta": {"count": 5, "shortest_Å": 2.96, "mean_Å": 3.26}}, "charge_e": 2.0, "volume_Å³": 12.4, "moment_μB": 0.0}, "jump_Å": 2.3, "neighbours_left_behind": 6, "other_atoms_that_moved_over_1_Å": [], "band": [[0.0, 0.0], [0.0, 0.05], [0.1, 0.09], [0.5, 0.66], [0.9, 1.15], [1.3, 0.94], [1.8, 0.39], [2.1, 0.07], [2.3, 0.0]], "moved_with_spin": false, "rise_in_the_cell's_pressure_from_start_to_top_GPa": 1.02, "estimated_change_at_a_relaxed_volume_eV": {"barrier": 0.01}}}, {"hop": 4, "cell": 3, "between_sites_of": "Ru", "doubts": ["Some of these results are doubtful; see the notes after them."], "barrier_eV": {"r²SCAN": 0.43, "PBEsol": 0.33, "RPBE": 0.48}, "end_over_start_eV": {"r²SCAN": 0.41, "PBEsol": 0.34, "RPBE": 0.48}, "substitution_energy_eV": {"r²SCAN": -0.87, "PBEsol": -0.85, "RPBE": -0.77}, "binding_to_the_vacancy_eV": {"r²SCAN": -0.22, "PBEsol": -0.39, "RPBE": -0.2}, "activation_over_the_host's_own_atom_eV": {"r²SCAN": -1.43, "PBEsol": -1.32, "RPBE": -1.3}, "barrier_of_the_host's_own_atom_eV": {"r²SCAN": 2.09, "PBEsol": 2.05, "RPBE": 1.98}, "vacancy's_formation_energy_with_no_guest_eV": {"r²SCAN": 0.49, "PBEsol": 0.74, "RPBE": 0.46}, "log10_of_the_hop's_rate_per_s": {"100 °C": {"r²SCAN": 7.1, "PBEsol": 8.5, "RPBE": 6.4, "spread": 2.1}, "400 °C": {"r²SCAN": 9.9, "PBEsol": 10.7, "RPBE": 9.5, "spread": 1.2}}, "in_r²SCAN": {"with_no_vacancy": {"distance_from_the_site_Å": 0.5, "neighbours": {"N": {"count": 2, "shortest_Å": 2.19, "mean_Å": 2.23}, "Ru": {"count": 5, "shortest_Å": 2.73, "mean_Å": 2.98}, "Ta": {"count": 8, "shortest_Å": 2.98, "mean_Å": 3.12}}, "charge_e": 1.63, "volume_Å³": 13.0, "moment_μB": 0.0}, "at_the_start": {"neighbours": {"N": {"count": 2, "shortest_Å": 2.09, "mean_Å": 2.09}, "Ru": {"count": 4, "shortest_Å": 2.83, "mean_Å": 2.89}, "Ta": {"count": 8, "shortest_Å": 2.9, "mean_Å": 3.18}}, "charge_e": 1.69, "volume_Å³": 13.0, "moment_μB": 0.0, "atoms_near": "N 0.29 -2.02 -0.45; N 0.86 1.08 -1.58; Ru -1.55 2.21 0.84; Ru -1.12 -1.65 -2.04; Ta -2.06 0.01 2.04; Ru 0.48 1.42 2.50; Ta 1.19 2.65 -0.25; Ta -1.26 1.52 -2.15; Ru -2.90 0.14 -0.54; Ta 0.58 -1.21 2.70; Ta -1.52 -2.80 0.35; Ta 1.63 -2.01 -2.00; N 2.48 -1.59 1.75; Ta 2.86 0.66 -2.02"}, "at_the_top": {"neighbours": {"N": {"count": 4, "shortest_Å": 2.12, "mean_Å": 2.34}, "Ru": {"count": 2, "shortest_Å": 2.81, "mean_Å": 3.05}, "Ta": {"count": 9, "shortest_Å": 2.82, "mean_Å": 3.21}}, "charge_e": 1.79, "volume_Å³": 12.7, "moment_μB": 0.0, "atoms_near": "N -1.04 -1.68 -0.77; N -0.46 1.07 -1.86; N 1.21 -1.37 1.34; N 2.07 -0.95 -1.64; Ru -0.80 1.57 2.19; Ta -0.65 -1.09 2.52; Ta -0.18 2.81 -0.64; Ta 1.99 0.50 2.20; Ta 0.23 -1.82 -2.39; Ta 1.52 0.88 -2.49; Ta 0.01 -3.05 0.52; Ru 2.60 2.00 -0.18; Ta -3.19 0.22 1.54"}, "moving_most_across_the_top": "the guest", "at_the_end": {"neighbours": {"N": {"count": 4, "shortest_Å": 2.13, "mean_Å": 2.27}, "Ru": {"count": 2, "shortest_Å": 2.87, "mean_Å": 3.01}, "Ta": {"count": 8, "shortest_Å": 2.86, "mean_Å": 3.16}}, "charge_e": 1.83, "volume_Å³": 12.3, "moment_μB": 0.0}, "jump_Å": 1.61, "neighbours_left_behind": 4, "other_atoms_that_moved_over_1_Å": [], "band": [[0.0, 0.0], [0.1, 0.04], [0.3, 0.08], [0.5, 0.12], [0.7, 0.14], [0.9, 0.23], [1.3, 0.38], [1.4, 0.39], [1.6, 0.38]], "moved_with_spin": false, "rise_in_the_cell's_pressure_from_start_to_top_GPa": -0.7, "estimated_change_at_a_relaxed_volume_eV": {"barrier": 0.0}}, "notes_on_the_results": {"doubts": ["The end lies under 0.05 eV below the top, on the band or in the single points, so the guest may fall straight back.", "At the end, the guest lies over 1 Å from its place in the hop of the host's own atom."]}}], "run_times": ["r²SCAN relaxations and elastic bands in our DFT code, for a hop into a vacancy, 4 runs (107 atoms): 36 to 71 s each on one H200.", "searches for lower electronic states, and single points in r²SCAN, PBEsol and RPBE, in our DFT code, 6 runs (107 to 108 atoms): 45 to 153 s each on one H200.", "a search for paths on the learned potential PET-MAD-S 1.6, 4 runs (107 atoms): 52 to 646 s each on 4 vCPUs (Intel Xeon).", "r²SCAN relaxations and elastic bands in our DFT code, for a hop into a vacancy, 4 runs (107 atoms): 38 to 54 s each on one H100.", "searches for lower electronic states, and single points in r²SCAN, PBEsol and RPBE, in our DFT code, 9 runs (107 to 108 atoms): 48 to 150 s each on one H100.", "r²SCAN relaxations in our DFT code, of a guest on the host's site, 4 runs (108 atoms): 271 to 586 s each on 8 vCPUs (AMD EPYC, Intel Xeon).", "r²SCAN relaxation of an element's crystal in our DFT code, 3 runs (1 to 2 atoms): 11 to 15 s each on 8 vCPUs (AMD EPYC).", "PBEsol relaxation of an element's crystal in our DFT code, 3 runs (1 to 2 atoms): 8 to 10 s each on 8 vCPUs (AMD EPYC).", "RPBE relaxation of an element's crystal in our DFT code, 3 runs (1 to 2 atoms): 8 to 11 s each on 8 vCPUs (AMD EPYC)."]}